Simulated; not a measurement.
{"formula": "Li2CuCo(PO4)2", "space_group": "P2_1/m", "property": "magnetic ground state among collinear orders", "method": {"name": "r²SCAN+U (U = 2.3 eV on Co)", "program": "dft", "known_error": "On oxides and halides with a U in our tests, it told rightly whether a magnet has a net moment or is an antiferromagnet in 158 of 184, missed measured ordered moments by 0.3 μB on average, and gave an order to 10 of 11 that really have none. Its competing phases and elements may have used any of our builds. Put on one zero, their energies agreed within 0.13 meV per atom in nine of ten, but about one magnetic run in fifty ended in another state."}, "notes": ["The moments are spins alone, and a site's is that within a sphere whose radius is about 0.4 of its atom's shortest bond.", "A label such as O2 counts that element's sites, in the structure's order.", "r²SCAN binds monovalent Cu in oxides too weakly against divalent Cu and the metal, by about 0.1 eV for each Cu atom in our test against measurement. So it makes Cu₂O unstable against CuO and Cu, though the real one is stable."], "caution": "Some of these results are doubtful; see the notes after them.", "structure": {"cell": {"a": 4.702, "b": 6.021, "c": 9.965, "beta": 92}, "sites": [["Li", "2a", 0, 0, 0], ["Li", "2d", 0.5, 0, 0.5], ["Cu", "2e", 0.0555, 0.25, 0.715], ["Co", "2e", 0.4772, 0.25, 0.2172], ["P", "2e", 0.5906, 0.25, 0.8997], ["P", "2e", 0.9253, 0.25, 0.4089], ["O", "2e", 0.2481, 0.25, 0.4063], ["O", "2e", 0.2623, 0.25, 0.8916], ["O", "2e", 0.7089, 0.25, 0.0462], ["O", "2e", 0.8134, 0.25, 0.5539], ["O", "4f", 0.2208, 0.5488, 0.6626], ["O", "4f", 0.2796, 0.5432, 0.1672]], "relaxed_in": "r²SCAN+U (U = 2.3 eV on Co)", "starting_structure": "a calculated one from the Materials Project"}, "values": {"magnetic_order": "antiferromagnetic", "kind_of_order_is_decided_in_this_method": true, "net_moment_μB_per_formula_unit": 0.0, "site_moments_μB": {"Cu": [0.72, -0.72], "Co": [2.62, -2.62], "O2": [0.05, -0.05], "O4": [0.06, -0.06]}, "list_of_orders": [{"order": "the ground state's order (spins opposed in all of the Co–Cu pairs at 3.77 Å, none of the Cu–Cu pairs at 4.70 Å and all of the Co–Co pairs at 5.28 Å)", "energy_meV_per_magnetic_atom": -11.0}, {"order": "spins opposed in all of the Co–Cu pairs at 3.77 Å, none of the Cu–Cu pairs at 4.70 Å and none of the Co–Co pairs at 5.28 Å", "energy_meV_per_magnetic_atom": -9.5}, {"order": "spins opposed in half of the Co–Cu pairs at 3.77 Å, all of the Cu–Cu pairs at 4.70 Å and all of the Co–Co pairs at 5.28 Å", "energy_meV_per_magnetic_atom": -8.4}, {"order": "Co opposed to Cu (spins opposed in all of the Co–Cu pairs at 3.77 Å, none of the Cu–Cu pairs at 4.70 Å and none of the Co–Co pairs at 5.28 Å)", "energy_meV_per_magnetic_atom": -5.4}, {"order": "parallel spins", "energy_meV_per_magnetic_atom": 0}]}, "ground_state": {"method": "r²SCAN+U", "program": "dft", "energy_above_hull_meV_per_atom": 11}, "notes_on_the_results": {"notes": ["By their coarse meshes of k-points, the list's energies can be several meV off.", "Spins are opposed in all of the Co–Cu pairs at 3.77 Å and in all at 3.99 Å. The spins form alternating (010) layers, 3.0 Å apart.", "This is the lowest state found from 18 collinear starts. The list's distances and energies, per Cu or Co atom, are from rougher runs with fewer k-points, on the structure relaxed from parallel spins. With the full k-points, and relaxed only where that promised a gain, this state lies 11.0 meV per Cu or Co atom below parallel spins. Relaxing this order promised next to no gain, so its structure is the one to which the parallel start relaxed. The list leaves out further states, from −7.9 up.", "The electrons with a U may settle in several states, and this is the lowest that a search found in this cell.", "The crystal has moments on Cu, which has no U, and in our tests on such compounds the gap in r²SCAN+U was typically a third of HSE06's."]}}